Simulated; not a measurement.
{"formula": "NiFeTeO6", "space_group": "P4_2nm", "property": "phonon spectrum", "method": {"name": "harmonic phonons by finite displacements in r²SCAN+U", "program": "The DFT code for the forces and phonopy 4.13 for the interpolation, with our own scripts for the force constants and sums", "known_error": "In our tests of r²SCAN on magnetic insulators, mostly with a U, the highest optical frequency at Γ, without any longitudinal shift, was typically 1% from the measured one and at worst 35% (17 crystals), and the entropy, which lacks the spins' part, up to 22% too low (4)."}, "notes": ["The force constants are from frozen waves at 6 distinct wavevectors, on a superlattice that is at least 9 Å across.", "On a superlattice under 10 Å across the displacements may be off by 5% or more, since it has few of the long waves on which they rest.", "The sums over the modes are given whether or not the crystal survives to each temperature, and leave out anharmonicity, thermal expansion and the spins' part.", "An instability between the calculated wavevectors could be missed, as could a weak one to a uniform strain.", "The Debye temperature is that of a Debye spectrum with the same mean frequency, and can lie far from the usual one, which rests on the sound waves.", "The dispersion's lines are in the reciprocal axes of the conventional cell, and run from Γ up to the wave that doubles the primitive cell. A point with * is interpolated, which is least sure for the lowest branches, and can make a real mode imaginary. On a superlattice under 10 Å across, a low mode with * can be off by half or more, as one was in our test of HfVGe. Without the LO–TO splitting, its longitudinal modes may be too low at ζ = 0, and any interpolated point is less sure.", "The values leave out spin–orbit coupling.", "The remaining notes are on the crystal's structure and ground state.", "In our tests on oxides, the gap in r²SCAN with a U missed measured ones by 0.5 eV on average, and was about as often too wide as too narrow.", "r²SCAN+U can choose the wrong magnetic order, or give one to a crystal that really has none."], "caution": "Some of these results are doubtful; see the notes after them.", "values": {"has_imaginary_modes": false, "highest_frequency_cm-1": 742, "optical_frequencies_at_gamma_cm-1": [112, 112, 131, 167, 167, 177, 207, 226, 226, 227, 238, 238, 257, 258, 258, 286, 286, 298, 298, 305, 314, 314, 321, 322, 330, 371, 389, 407, 407, 415, 445, 482, 487, 487, 500, 500, 519, 566, 567, 567, 568, 587, 587, 617, 635, 645, 645, 693, 697, 740, 741], "frequencies_at_zone_boundary_cm-1": {"Z": [55, 55, 73, 73, 138, 138, 164, 164, 194, 194, 205, 205, 252, 252, 253, 253, 269, 269, 287, 287, 289, 289, 294, 294, 305, 305, 336, 336, 382, 382, 420, 420, 427, 427, 461, 461, 518, 518, 541, 541, 563, 563, 564, 564, 588, 588, 625, 625, 645, 645, 694, 694, 739, 739], "M": [109, 109, 130, 130, 138, 138, 177, 177, 190, 190, 216, 216, 247, 247, 248, 248, 269, 269, 273, 273, 278, 278, 299, 299, 315, 315, 316, 316, 356, 356, 411, 411, 415, 415, 503, 503, 509, 509, 517, 517, 524, 524, 567, 567, 589, 589, 650, 650, 651, 651, 694, 694, 738, 738], "A": [113, 113, 120, 120, 160, 160, 164, 186, 214, 214, 223, 223, 234, 240, 240, 244, 245, 252, 266, 272, 277, 277, 293, 303, 310, 322, 322, 338, 339, 339, 404, 427, 431, 431, 480, 480, 507, 509, 521, 531, 535, 535, 563, 563, 589, 589, 638, 649, 649, 669, 694, 697, 738, 739], "X": [116, 116, 149, 149, 155, 155, 177, 177, 184, 184, 197, 197, 225, 225, 249, 249, 255, 255, 273, 273, 294, 294, 324, 324, 325, 325, 339, 339, 350, 350, 398, 398, 437, 437, 477, 477, 495, 495, 521, 521, 534, 534, 572, 572, 605, 605, 629, 629, 651, 651, 694, 694, 742, 742], "R": [128, 128, 155, 155, 163, 163, 176, 176, 193, 193, 200, 200, 216, 216, 247, 247, 260, 260, 269, 269, 281, 281, 288, 288, 327, 327, 348, 348, 365, 365, 409, 409, 440, 440, 468, 468, 497, 497, 528, 528, 534, 534, 574, 574, 612, 612, 625, 625, 651, 651, 693, 693, 742, 742]}, "dispersion_cm-1": {"(ζ, 0, 0)": {"ζ = 0": [0, 0, 0, 112, 112, 131, 167, 167, 177, 207, 226, 226, 227, 238, 238, 257, 258, 258, 286, 286, 298, 298, 305, 314, 314, 321, 322, 330, 371, 389, 407, 407, 415, 445, 482, 487, 487, 500, 500, 519, 566, 567, 567, 568, 587, 587, 617, 635, 645, 645, 693, 697, 740, 741], "ζ = 1/4*": [61, 90, 110, 122, 129, 160, 161, 162, 178, 204, 204, 211, 232, 241, 244, 252, 264, 265, 279, 287, 289, 299, 304, 313, 315, 317, 330, 341, 357, 379, 401, 403, 424, 444, 481, 486, 491, 493, 504, 528, 540, 549, 576, 577, 589, 594, 625, 635, 648, 648, 694, 695, 741, 742], "ζ = 1/2": [116, 116, 149, 149, 155, 155, 177, 177, 184, 184, 197, 197, 225, 225, 249, 249, 255, 255, 273, 273, 294, 294, 324, 324, 325, 325, 339, 339, 350, 350, 398, 398, 437, 437, 477, 477, 495, 495, 521, 521, 534, 534, 572, 572, 605, 605, 629, 629, 651, 651, 694, 694, 742, 742]}, "(ζ, ζ, 0)": {"ζ = 0": [0, 0, 0, 112, 112, 131, 167, 167, 177, 207, 226, 226, 227, 238, 238, 257, 258, 258, 286, 286, 298, 298, 305, 314, 314, 321, 322, 330, 371, 389, 407, 407, 415, 445, 482, 487, 487, 500, 500, 519, 566, 567, 567, 568, 587, 587, 617, 635, 645, 645, 693, 697, 740, 741], "ζ = 1/4*": [69, 88, 123, 143, 150, 167, 171, 172, 185, 190, 201, 211, 220, 229, 244, 261, 263, 265, 280, 286, 288, 293, 306, 310, 313, 323, 327, 335, 345, 374, 394, 414, 420, 438, 478, 491, 497, 499, 511, 525, 533, 551, 565, 573, 587, 600, 627, 645, 649, 650, 691, 698, 740, 742], "ζ = 1/2": [109, 109, 130, 130, 138, 138, 177, 177, 190, 190, 216, 216, 247, 247, 248, 248, 269, 269, 273, 273, 278, 278, 299, 299, 315, 315, 316, 316, 356, 356, 411, 411, 415, 415, 503, 503, 509, 509, 517, 517, 524, 524, 567, 567, 589, 589, 650, 650, 651, 651, 694, 694, 738, 738]}, "(0, 0, ζ)": {"ζ = 0": [0, 0, 0, 112, 112, 131, 167, 167, 177, 207, 226, 226, 227, 238, 238, 257, 258, 258, 286, 286, 298, 298, 305, 314, 314, 321, 322, 330, 371, 389, 407, 407, 415, 445, 482, 487, 487, 500, 500, 519, 566, 567, 567, 568, 587, 587, 617, 635, 645, 645, 693, 697, 740, 741], "ζ = 1/4*": [31, 31, 74, 95, 95, 141, 176, 179, 179, 191, 217, 217, 226, 244, 244, 265, 265, 271, 286, 286, 292, 294, 294, 310, 310, 313, 315, 345, 375, 387, 413, 413, 422, 430, 472, 472, 512, 512, 517, 526, 564, 565, 565, 569, 587, 587, 618, 633, 645, 645, 693, 696, 739, 740], "ζ = 1/2": [55, 55, 73, 73, 138, 138, 164, 164, 194, 194, 205, 205, 252, 252, 253, 253, 269, 269, 287, 287, 289, 289, 294, 294, 305, 305, 336, 336, 382, 382, 420, 420, 427, 427, 461, 461, 518, 518, 541, 541, 563, 563, 564, 564, 588, 588, 625, 625, 645, 645, 694, 694, 739, 739]}}, "density_of_states": {"bin_width_cm-1": 40, "percent_of_modes": [0, 1, 3, 5, 10, 6, 10, 11, 7, 2, 6, 3, 6, 6, 7, 4, 5, 4, 4]}, "mean_frequency_cm-1": 383, "mean_frequency_by_element_cm-1": {"Ni": 275, "Fe": 248, "Te": 236, "O": 448}, "debye_temperature_of_the_mean_frequency_K": 735, "widest_gap_cm-1": 40, "branch_groups": [{"branches": 34, "range_cm-1": [0, 446], "kinetic_energy_percent": {"O": 51, "Fe": 17, "Ni": 16, "Te": 16}}, {"branches": 16, "range_cm-1": [461, 669], "kinetic_energy_percent": {"O": 92}}, {"branches": 2, "range_cm-1": [691, 698], "kinetic_energy_percent": {"O": 96}}, {"branches": 2, "range_cm-1": [738, 742], "kinetic_energy_percent": {"O": 97}}], "zero_point_energy_meV_per_atom": 71.2, "vibrational_free_energy_meV_per_atom": {"50 K": 71, "100 K": 70, "200 K": 63, "298 K": 50, "600 K": -28, "1000 K": -185}, "vibrational_entropy_J_per_K_mol_atoms": {"50 K": 0.6, "100 K": 3.1, "200 K": 10.1, "298 K": 16.7, "600 K": 31.5, "1000 K": 43.6}, "isochoric_heat_capacity_J_per_K_mol_atoms": {"50 K": 1.6, "100 K": 6.4, "200 K": 14.2, "298 K": 18.5, "600 K": 23.0, "1000 K": 24.2}, "isochoric_specific_heat_at_298_K_J_per_g_K": 0.494, "mean_on_site_force_constant_N_per_m": {"Ni": 304, "Fe": 241, "Te": 581, "O": 218}, "rms_displacement_along_one_axis_at_298_K_Å": {"Ni": 0.058, "Fe": 0.064, "Te": 0.053, "O": 0.076}, "rms_displacement_along_one_axis_at_0_K_Å": {"Ni": 0.035, "Fe": 0.038, "Te": 0.028, "O": 0.054}, "rms_displacement_by_axis_at_298_K_Å": {"Ni": {"c": 0.053, "perpendicular to c": 0.06}, "Fe": {"c": 0.056, "perpendicular to c": 0.068}, "Te": {"c": 0.049, "perpendicular to c": 0.055}, "O": {"c": 0.068, "perpendicular to c": 0.08}}}, "structure": {"cell": {"a": 4.607, "c": 8.942}, "sites": [["Ni", "2a", 0, 0, 0], ["Fe", "2a", 0, 0, 0.3323], ["Te", "2a", 0, 0, 0.665], ["O", "4c", 0.1914, 0.1914, 0.5043], ["O", "4c", 0.1893, 0.1893, 0.8325], ["O", "4c", 0.1991, 0.1991, 0.1667]], "relaxed_in": "r²SCAN+U (U = 2.4 eV on Ni and 2.5 eV on Fe)", "starting_structure": "a calculated one from the Alexandria database"}, "ground_state": {"method": "r²SCAN+U", "program": "dft", "energy_above_hull_meV_per_atom": 49, "magnetic_order": "antiferromagnetic", "kind_of_order_is_decided_in_this_method": false}, "notes_on_the_results": {"notes": ["With so small a gap the electrons are smeared by 0.15 eV, as a metal's are, which can put some of them across it.", "The band gap in r²SCAN+U is too small for Born charges, so the LO–TO splitting is left out near Γ, and the top of each band of modes may be too low. So may the highest frequency, and any gap between the bands may be too wide or not be real.", "The zone's boundary is listed only where a wave doubles the cell. The softest mode there has 40% of its kinetic energy on Te, 27% on O, 18% on Fe and 15% on Ni, and moves the atoms mostly perpendicular to c.", "The forces are those of its calculated antiferromagnetic order at 0 K.", "The remaining notes are on the crystal's structure and ground state.", "The ground state's band edges weren't searched for again with spin–orbit coupling, so its gap with that may be too wide."]}, "run_times": {"this_property": ["r²SCAN+U single point, 74 runs (spin-polarised): from 37 s (36 atoms, 128 k-points) to 7.9 min (72 atoms, 64 k-points) on 16 vCPUs, summing to 3.3 h.", "phonopy, phonon spectrum and thermal properties from given force constants (18 atoms): 2 s on 4 vCPUs (AMD EPYC).", "phonopy, phonon density of states from given force constants (18 atoms): 2 s on 4 vCPUs (AMD EPYC).", "phonopy, phonon dispersion from given force constants (18 atoms): 1 s on 4 vCPUs (AMD EPYC).", "Together these used 53 vCPU-hours."]}}